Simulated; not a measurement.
{"material": "amorphous La₀.₈Hf₀.₂O₀.₉₇N₀.₄₂ on 4H-SiC", "family": "amorphous insulators on GaN and silicon carbide", "design": {"channel": "4H-SiC", "host": "La", "guest": "Hf", "share": 0.2, "nitrogen": 0.3}, "what": "one periodic stack of amorphous La₀.₈Hf₀.₂O₀.₉₇N₀.₄₂ and 4H-SiC(0001), with two interfaces", "formula": "Hf7La28C120H24N18O41Si120", "method": "Quenched from the melt with the learned potential PET-MAD, and partly relaxed in r²SCAN with the channel's inner planes held. The barriers use this stack's line-up, HSE06 edges for the channel, and dielectric-dependent PBE0 edges for the vibrating glass. The channel is two mirrored halves, whose backs are capped with hydrogen and face each other across a gap.", "check_against_measurements": {"summary": "Barriers for holes were compared with 18 photoemission values from three groups, mostly of simple oxides on GaN. A change of insulator within one group's values was 0.63 eV off, against 1.03 eV for predicting no change, but among the metal oxides alone it was hardly better than predicting no change. Barriers for electrons failed the same check (1.6 eV off, no better than no change), and oxynitrides, the interface's own dipole and the other properties are unchecked.", "properties": {"barrier for holes": {"bar": "missed, with an error in a change of 0.63 eV, where 0.5 was allowed and predicting no change gives 1.03", "least_change_taken_as_resolved": "0.65 eV"}}, "failed": {"barrier for electrons": "an error in a change of 1.63 eV, against a bar of 0.50 and 1.60 for predicting no change"}}, "known_limit": "Against 12 measured cases on GaN and SiC, ten of this method's conduction edges were within about 0.8 eV, as often high as low. MgO's was about 3 eV too low, and that of an oxide of Al and Ti 1.5 eV too high. So a change in the barrier for electrons between insulators was no better than predicting none.", "caveats": ["By our own rule, a cell is partly crystallised if its cations' strongest Bragg peak is over half a perfect crystal's. Glassy ones have 0.15 to 0.4 of it, and some lie between.", "The hybrid's gaps of these glasses can miss those of real films by about 2 eV either way. Silica's is 9.9 eV against a measured 8.9 (Afanas'ev and Stesmans, 2000), and MgO's barriers on GaN are 2.3 eV for holes and 0.1 for electrons, against a measured 1.2 and 2.8 (Supardan and colleagues, 2019)."], "quench_ps": 13.8, "partly_crystallised": false, "strongest_bragg_peak_of_the_cations": 0.355, "barriers_ev": {"electrons": -0.679, "holes": 0.905}, "r2scan_gap_at_one_k_point_ev": 1.134, "largest_force_left_ev_angstrom": 0.108, "structure_from_learned_potential": {"lattice_angstrom": [[9.228, 5.328, 0.0], [-9.228, 5.328, 0.0], [0.0, 0.0, 46.588]], "sites_fractional": [["Si", 0.9988, 0.5006, 0.5904], ["Si", 0.1661, 0.8396, 0.5875], ["Si", 0.0023, 0.9995, 0.5886], ["Si", 0.1642, 0.3296, 0.591], ["Si", 0.3292, 0.6667, 0.589], ["Si", 0.3368, 0.1685, 0.5888], ["Si", 0.5007, 0.4994, 0.589], ["Si", 0.6636, 0.8286, 0.5828], ["Si", 0.5006, 0.999, 0.5889], ["Si", 0.668, 0.3314, 0.5915], ["Si", 0.8325, 0.6762, 0.5911], ["Si", 0.8295, 0.1589, 0.5917], ["C", 0.1644, 0.6677, 0.5753], ["C", 0.3367, 0.0027, 0.5745], ["C", 0.1687, 0.1672, 0.5756], ["C", 0.331, 0.4989, 0.5762], ["C", 0.4964, 0.832, 0.5746], ["C", 0.5024, 0.3337, 0.5756], ["C", 0.6638, 0.6627, 0.5736], ["C", 0.8337, 0.9976, 0.5748], ["C", 0.6676, 0.1652, 0.5759], ["C", 0.8325, 0.5028, 0.5772], ["C", 0.9989, 0.8346, 0.5742], ["C", 0.9975, 0.3306, 0.577], ["Si", 0.1656, 0.6662, 0.5347], ["Si", 0.3343, 0.0011, 0.5342], ["Si", 0.1673, 0.167, 0.5347], ["Si", 0.3323, 0.4993, 0.5351], ["Si", 0.4991, 0.833, 0.5338], ["Si", 0.5008, 0.3333, 0.5349], ["Si", 0.6664, 0.6655, 0.5337], ["Si", 0.8336, 0.9999, 0.5341], ["Si", 0.6672, 0.1671, 0.5352], ["Si", 0.8331, 0.5005, 0.5357], ["Si", 0.9994, 0.8331, 0.5343], ["Si", 0.9993, 0.3328, 0.5356], ["C", 0.1667, 0.5, 0.5208], ["C", 0.3333, 0.8333, 0.5208], ["C", 0.1667, 1.0, 0.5208], ["C", 0.3333, 0.3333, 0.5208], ["C", 0.5, 0.6667, 0.5208], ["C", 0.5, 0.1667, 0.5208], ["C", 0.6667, 0.5, 0.5208], ["C", 0.8333, 0.8333, 0.5208], ["C", 0.6667, 1.0, 0.5208], ["C", 0.8333, 0.3333, 0.5208], ["C", 0.0, 0.6667, 0.5208], ["C", 0.0, 0.1667, 0.5208], ["Si", 0.1667, 0.5, 0.4801], ["Si", 0.3333, 0.8333, 0.4801], ["Si", 0.1667, 1.0, 0.4801], ["Si", 0.3333, 0.3333, 0.4801], ["Si", 0.5, 0.6667, 0.4801], ["Si", 0.5, 0.1667, 0.4801], ["Si", 0.6667, 0.5, 0.4801], ["Si", 0.8333, 0.8333, 0.4801], ["Si", 0.6667, 1.0, 0.4801], ["Si", 0.8333, 0.3333, 0.4801], ["Si", 0.0, 0.6667, 0.4801], ["Si", 0.0, 0.1667, 0.4801], ["C", 0.1667, 0.6667, 0.4666], ["C", 0.3333, 0.0, 0.4666], ["C", 0.1667, 0.1667, 0.4666], ["C", 0.3333, 0.5, 0.4666], ["C", 0.5, 0.8333, 0.4666], ["C", 0.5, 0.3333, 0.4666], ["C", 0.6667, 0.6667, 0.4666], ["C", 0.8333, 0.0, 0.4666], ["C", 0.6667, 0.1667, 0.4666], ["C", 0.8333, 0.5, 0.4666], ["C", 0.0, 0.8333, 0.4666], ["C", 0.0, 0.3333, 0.4666], ["Si", 0.1667, 0.6667, 0.4261], ["Si", 0.3333, 0.0, 0.4261], ["Si", 0.1667, 0.1667, 0.4261], ["Si", 0.3333, 0.5, 0.4261], ["Si", 0.5, 0.8333, 0.4261], ["Si", 0.5, 0.3333, 0.4261], ["Si", 0.6667, 0.6667, 0.4261], ["Si", 0.8333, 0.0, 0.4261], ["Si", 0.6667, 0.1667, 0.4261], ["Si", 0.8333, 0.5, 0.4261], ["Si", 0.0, 0.8333, 0.4261], ["Si", 0.0, 0.3333, 0.4261], ["C", 1.0, 0.5, 0.4127], ["C", 0.1667, 0.8333, 0.4127], ["C", 0.0, 0.0, 0.4127], ["C", 0.1667, 0.3333, 0.4127], ["C", 0.3333, 0.6667, 0.4127], ["C", 0.3333, 0.1667, 0.4127], ["C", 0.5, 0.5, 0.4127], ["C", 0.6667, 0.8333, 0.4127], ["C", 0.5, 1.0, 0.4127], ["C", 0.6667, 0.3333, 0.4127], ["C", 0.8333, 0.6667, 0.4127], ["C", 0.8333, 0.1667, 0.4127], ["Si", 1.0, 0.5, 0.372], ["Si", 0.1667, 0.8333, 0.372], ["Si", 0.0, 0.0, 0.372], ["Si", 0.1667, 0.3333, 0.372], ["Si", 0.3333, 0.6667, 0.372], ["Si", 0.3333, 0.1667, 0.372], ["Si", 0.5, 0.5, 0.372], ["Si", 0.6667, 0.8333, 0.372], ["Si", 0.5, 1.0, 0.372], ["Si", 0.6667, 0.3333, 0.372], ["Si", 0.8333, 0.6667, 0.372], ["Si", 0.8333, 0.1667, 0.372], ["C", 0.1667, 0.6667, 0.3585], ["C", 0.3333, 0.0, 0.3585], ["C", 0.1667, 0.1667, 0.3585], ["C", 0.3333, 0.5, 0.3585], ["C", 0.5, 0.8333, 0.3585], ["C", 0.5, 0.3333, 0.3585], ["C", 0.6667, 0.6667, 0.3585], ["C", 0.8333, 0.0, 0.3585], ["C", 0.6667, 0.1667, 0.3585], ["C", 0.8333, 0.5, 0.3585], ["C", 0.0, 0.8333, 0.3585], ["C", 0.0, 0.3333, 0.3585], ["H", 0.1667, 0.6667, 0.3355], ["H", 0.3333, 0.0, 0.3355], ["H", 0.1667, 0.1667, 0.3355], ["H", 0.3333, 0.5, 0.3355], ["H", 0.5, 0.8333, 0.3355], ["H", 0.5, 0.3333, 0.3355], ["H", 0.6667, 0.6667, 0.3355], ["H", 0.8333, 0.0, 0.3355], ["H", 0.6667, 0.1667, 0.3355], ["H", 0.8333, 0.5, 0.3355], ["H", 0.0, 0.8333, 0.3355], ["H", 0.0, 0.3333, 0.3355], ["Si", 0.0051, 0.5123, 0.0006], ["Si", 0.1667, 0.8356, 0.9994], ["Si", 0.996, 0.9976, 0.9979], ["Si", 0.1663, 0.3396, 0.9965], ["Si", 0.3343, 0.6755, 0.0006], ["Si", 0.3381, 0.1668, 0.9964], ["Si", 0.5006, 0.4974, 0.9978], ["Si", 0.6646, 0.8273, 0.0006], ["Si", 0.5069, 0.0018, 0.9992], ["Si", 0.676, 0.3348, 0.9967], ["Si", 0.8329, 0.6656, 0.004], ["Si", 0.833, 0.1642, 0.0006], ["C", 0.1693, 0.6729, 0.0148], ["C", 0.3364, 0.001, 0.0121], ["C", 0.1676, 0.1689, 0.0108], ["C", 0.3349, 0.5034, 0.0117], ["C", 0.5031, 0.8354, 0.0142], ["C", 0.504, 0.333, 0.0114], ["C", 0.6641, 0.6622, 0.0141], ["C", 0.8321, 0.997, 0.0136], ["C", 0.6691, 0.1682, 0.0135], ["C", 0.8347, 0.5006, 0.0143], ["C", 0.0007, 0.8353, 0.0137], ["C", 0.0005, 0.3376, 0.0123], ["Si", 0.1672, 0.668, 0.0545], ["Si", 0.3341, 0.0006, 0.0531], ["Si", 0.1671, 0.1675, 0.0524], ["Si", 0.3334, 0.4999, 0.053], ["Si", 0.5006, 0.8341, 0.0542], ["Si", 0.5005, 0.3329, 0.0526], ["Si", 0.6658, 0.6653, 0.0545], ["Si", 0.8333, 0.9996, 0.0539], ["Si", 0.6667, 0.1671, 0.0537], ["Si", 0.833, 0.4995, 0.0544], ["Si", 0.0002, 0.8339, 0.0542], ["Si", 0.0005, 0.3341, 0.0533], ["C", 0.1667, 0.5, 0.0674], ["C", 0.3333, 0.8333, 0.0674], ["C", 0.1667, 1.0, 0.0674], ["C", 0.3333, 0.3333, 0.0674], ["C", 0.5, 0.6667, 0.0674], ["C", 0.5, 0.1667, 0.0674], ["C", 0.6667, 0.5, 0.0674], ["C", 0.8333, 0.8333, 0.0674], ["C", 0.6667, 1.0, 0.0674], ["C", 0.8333, 0.3333, 0.0674], ["C", 0.0, 0.6667, 0.0674], ["C", 0.0, 0.1667, 0.0674], ["Si", 0.1667, 0.5, 0.1081], ["Si", 0.3333, 0.8333, 0.1081], ["Si", 0.1667, 1.0, 0.1081], ["Si", 0.3333, 0.3333, 0.1081], ["Si", 0.5, 0.6667, 0.1081], ["Si", 0.5, 0.1667, 0.1081], ["Si", 0.6667, 0.5, 0.1081], ["Si", 0.8333, 0.8333, 0.1081], ["Si", 0.6667, 1.0, 0.1081], ["Si", 0.8333, 0.3333, 0.1081], ["Si", 0.0, 0.6667, 0.1081], ["Si", 0.0, 0.1667, 0.1081], ["C", 0.1667, 0.6667, 0.1216], ["C", 0.3333, 0.0, 0.1216], ["C", 0.1667, 0.1667, 0.1216], ["C", 0.3333, 0.5, 0.1216], ["C", 0.5, 0.8333, 0.1216], ["C", 0.5, 0.3333, 0.1216], ["C", 0.6667, 0.6667, 0.1216], ["C", 0.8333, 0.0, 0.1216], ["C", 0.6667, 0.1667, 0.1216], ["C", 0.8333, 0.5, 0.1216], ["C", 0.0, 0.8333, 0.1216], ["C", 0.0, 0.3333, 0.1216], ["Si", 0.1667, 0.6667, 0.1621], ["Si", 0.3333, 0.0, 0.1621], ["Si", 0.1667, 0.1667, 0.1621], ["Si", 0.3333, 0.5, 0.1621], ["Si", 0.5, 0.8333, 0.1621], ["Si", 0.5, 0.3333, 0.1621], ["Si", 0.6667, 0.6667, 0.1621], ["Si", 0.8333, 0.0, 0.1621], ["Si", 0.6667, 0.1667, 0.1621], ["Si", 0.8333, 0.5, 0.1621], ["Si", 0.0, 0.8333, 0.1621], ["Si", 0.0, 0.3333, 0.1621], ["C", 1.0, 0.5, 0.1755], ["C", 0.1667, 0.8333, 0.1755], ["C", 0.0, 0.0, 0.1755], ["C", 0.1667, 0.3333, 0.1755], ["C", 0.3333, 0.6667, 0.1755], ["C", 0.3333, 0.1667, 0.1755], ["C", 0.5, 0.5, 0.1755], ["C", 0.6667, 0.8333, 0.1755], ["C", 0.5, 1.0, 0.1755], ["C", 0.6667, 0.3333, 0.1755], ["C", 0.8333, 0.6667, 0.1755], ["C", 0.8333, 0.1667, 0.1755], ["Si", 1.0, 0.5, 0.2162], ["Si", 0.1667, 0.8333, 0.2162], ["Si", 0.0, 0.0, 0.2162], ["Si", 0.1667, 0.3333, 0.2162], ["Si", 0.3333, 0.6667, 0.2162], ["Si", 0.3333, 0.1667, 0.2162], ["Si", 0.5, 0.5, 0.2162], ["Si", 0.6667, 0.8333, 0.2162], ["Si", 0.5, 1.0, 0.2162], ["Si", 0.6667, 0.3333, 0.2162], ["Si", 0.8333, 0.6667, 0.2162], ["Si", 0.8333, 0.1667, 0.2162], ["C", 0.1667, 0.6667, 0.2297], ["C", 0.3333, 0.0, 0.2297], ["C", 0.1667, 0.1667, 0.2297], ["C", 0.3333, 0.5, 0.2297], ["C", 0.5, 0.8333, 0.2297], ["C", 0.5, 0.3333, 0.2297], ["C", 0.6667, 0.6667, 0.2297], ["C", 0.8333, 0.0, 0.2297], ["C", 0.6667, 0.1667, 0.2297], ["C", 0.8333, 0.5, 0.2297], ["C", 0.0, 0.8333, 0.2297], ["C", 0.0, 0.3333, 0.2297], ["H", 0.1667, 0.6667, 0.2527], ["H", 0.3333, 0.0, 0.2527], ["H", 0.1667, 0.1667, 0.2527], ["H", 0.3333, 0.5, 0.2527], ["H", 0.5, 0.8333, 0.2527], ["H", 0.5, 0.3333, 0.2527], ["H", 0.6667, 0.6667, 0.2527], ["H", 0.8333, 0.0, 0.2527], ["H", 0.6667, 0.1667, 0.2527], ["H", 0.8333, 0.5, 0.2527], ["H", 0.0, 0.8333, 0.2527], ["H", 0.0, 0.3333, 0.2527], ["N", 0.4259, 0.6388, 0.8389], ["O", 0.5477, 0.578, 0.6836], ["O", 0.1418, 0.3564, 0.7743], ["O", 0.2708, 0.3286, 0.6953], ["N", 0.4767, 0.1274, 0.8911], ["La", 0.3118, 0.7843, 0.8581], ["N", 0.0128, 0.5533, 0.7531], ["Hf", 0.1589, 0.1613, 0.9447], ["O", 0.1525, 0.8354, 0.9646], ["N", 0.4518, 0.5559, 0.7455], ["La", 0.953, 0.5645, 0.8717], ["N", 0.1042, 0.642, 0.8287], ["N", 0.8185, 0.1309, 0.6279], ["La", 0.7742, 0.9042, 0.6465], ["O", 0.2339, 0.9863, 0.8206], ["O", 0.6994, 0.9389, 0.6931], ["O", 0.3311, 0.699, 0.9661], ["O", 0.9739, 0.9469, 0.693], ["La", 0.9597, 0.0797, 0.8726], ["O", 0.6284, 0.5698, 0.7931], ["La", 0.9228, 0.3529, 0.9385], ["O", 0.0036, 0.5048, 0.626], ["La", 0.3135, 0.1465, 0.861], ["O", 0.1694, 0.8642, 0.6216], ["O", 0.1682, 0.3224, 0.6262], ["N", 0.6012, 0.2399, 0.6892], ["Hf", 0.4286, 0.1076, 0.7154], ["N", 0.4211, 0.2519, 0.7466], ["O", 0.7933, 0.3543, 0.8427], ["Hf", 0.296, 0.4652, 0.8632], ["O", 0.732, 0.3408, 0.7846], ["O", 0.1608, 0.1394, 0.9019], ["La", 0.6947, 0.9603, 0.9327], ["N", 0.1608, 0.3464, 0.959], ["O", 0.4861, 0.3001, 0.8244], ["La", 0.6537, 0.1269, 0.8637], ["La", 0.1671, 0.7213, 0.6554], ["La", 0.3607, 0.5708, 0.9336], ["O", 0.4711, 0.8199, 0.9051], ["N", 0.6617, 0.3156, 0.6284], ["La", 0.0255, 0.7834, 0.8055], ["N", 0.7072, 0.3429, 0.9609], ["O", 0.9324, 0.5697, 0.6873], ["N", 0.339, 0.1629, 0.9593], ["O", 0.7751, 0.5662, 0.9041], ["O", 0.5094, 0.5055, 0.6238], ["N", 0.2702, 0.6422, 0.693], ["La", 0.8634, 0.3082, 0.6583], ["O", 0.9145, 0.7948, 0.7586], ["O", 0.3472, 0.1709, 0.6248], ["La", 0.5986, 0.8267, 0.8087], ["O", 0.4402, 0.4641, 0.8901], ["O", 0.7549, 0.9312, 0.8451], ["La", 0.9361, 0.7657, 0.9365], ["N", 0.8226, 0.6393, 0.839], ["La", 0.3394, 0.9306, 0.9304], ["La", 0.4856, 0.7963, 0.718], ["O", 0.6838, 0.8537, 0.7568], ["Hf", 0.4674, 0.4264, 0.7163], ["La", 0.7746, 0.3665, 0.7322], ["Hf", 0.6912, 0.6681, 0.756], ["La", 0.6774, 0.6813, 0.8728], ["Hf", 0.6946, 0.442, 0.8175], ["O", 0.0143, 0.5426, 0.9663], ["La", 0.4518, 0.0944, 0.787], ["O", 0.9169, 0.2642, 0.7124], ["N", 0.3031, 0.0045, 0.6804], ["La", 0.0036, 0.4343, 0.7973], ["O", 0.5215, 0.9984, 0.9643], ["O", 0.5022, 0.499, 0.9625], ["N", 0.4547, 0.9807, 0.7451], ["O", 0.1338, 0.7869, 0.8961], ["N", 0.9853, 0.9852, 0.9613], ["La", 0.8789, 0.0307, 0.7247], ["La", 0.1532, 0.4529, 0.7261], ["La", 0.5518, 0.346, 0.929], ["O", 0.5076, 0.9677, 0.8253], ["La", 0.7121, 0.5295, 0.6578], ["La", 0.3615, 0.3878, 0.7858], ["La", 0.0329, 0.7408, 0.7213], ["O", 0.1827, 0.5197, 0.8883], ["O", 0.0026, 0.0086, 0.6235], ["O", 0.7026, 0.5405, 0.7261], ["O", 0.6541, 0.8012, 0.9661], ["O", 0.8407, 0.1713, 0.8974], ["O", 0.8334, 0.8721, 0.9026], ["Hf", 0.4878, 0.1366, 0.6489], ["O", 0.327, 0.6766, 0.6239], ["N", 0.8196, 0.7085, 0.6262], ["La", 0.1598, 0.1054, 0.6614], ["O", 0.8315, 0.1527, 0.9656], ["La", 0.3423, 0.512, 0.6551], ["O", 0.1815, 0.2737, 0.844], ["O", 0.4948, 0.9893, 0.6243]]}, "structure_after_r2scan": {"lattice_angstrom": [[9.228, 5.328, 0.0], [-9.228, 5.328, 0.0], [0.0, 0.0, 46.588]], "sites_fractional": [["Si", 0.9988, 0.501, 0.5901], ["Si", 0.1656, 0.8389, 0.5872], ["Si", 0.0019, 0.9983, 0.5876], ["Si", 0.1635, 0.329, 0.5906], ["Si", 0.3286, 0.6658, 0.589], ["Si", 0.3366, 0.1679, 0.5881], ["Si", 0.4993, 0.4989, 0.5889], ["Si", 0.6646, 0.8298, 0.5786], ["Si", 0.4996, 1.0, 0.5885], ["Si", 0.667, 0.3314, 0.5916], ["Si", 0.8339, 0.6753, 0.5911], ["Si", 0.8277, 0.1589, 0.5912], ["C", 0.1648, 0.6677, 0.5753], ["C", 0.3358, 0.0019, 0.5742], ["C", 0.1682, 0.1669, 0.5753], ["C", 0.3306, 0.4987, 0.5762], ["C", 0.4972, 0.8321, 0.575], ["C", 0.5021, 0.3342, 0.5755], ["C", 0.6641, 0.6632, 0.5738], ["C", 0.8332, 0.9981, 0.5744], ["C", 0.6665, 0.1655, 0.5757], ["C", 0.8321, 0.5021, 0.5772], ["C", 0.9986, 0.8336, 0.5738], ["C", 0.997, 0.3304, 0.577], ["Si", 0.1654, 0.6659, 0.5347], ["Si", 0.3342, 0.0012, 0.5342], ["Si", 0.1676, 0.1669, 0.5346], ["Si", 0.3318, 0.4988, 0.5351], ["Si", 0.4985, 0.8331, 0.5333], ["Si", 0.5006, 0.3332, 0.5349], ["Si", 0.6664, 0.6649, 0.5333], ["Si", 0.8341, 0.0005, 0.5333], ["Si", 0.667, 0.1676, 0.5351], ["Si", 0.8332, 0.5004, 0.5357], ["Si", 0.9996, 0.8327, 0.5342], ["Si", 0.999, 0.3329, 0.5356], ["C", 0.1667, 0.5, 0.5208], ["C", 0.3333, 0.8333, 0.5208], ["C", 0.1667, 1.0, 0.5208], ["C", 0.3333, 0.3333, 0.5208], ["C", 0.5, 0.6667, 0.5208], ["C", 0.5, 0.1667, 0.5208], ["C", 0.6667, 0.5, 0.5208], ["C", 0.8333, 0.8333, 0.5208], ["C", 0.6667, 1.0, 0.5208], ["C", 0.8333, 0.3333, 0.5208], ["C", 0.0, 0.6667, 0.5208], ["C", 0.0, 0.1667, 0.5208], ["Si", 0.1667, 0.5, 0.4801], ["Si", 0.3333, 0.8333, 0.4801], ["Si", 0.1667, 1.0, 0.4801], ["Si", 0.3333, 0.3333, 0.4801], ["Si", 0.5, 0.6667, 0.4801], ["Si", 0.5, 0.1667, 0.4801], ["Si", 0.6667, 0.5, 0.4801], ["Si", 0.8333, 0.8333, 0.4801], ["Si", 0.6667, 1.0, 0.4801], ["Si", 0.8333, 0.3333, 0.4801], ["Si", 0.0, 0.6667, 0.4801], ["Si", 0.0, 0.1667, 0.4801], ["C", 0.1667, 0.6667, 0.4666], ["C", 0.3333, 0.0, 0.4666], ["C", 0.1667, 0.1667, 0.4666], ["C", 0.3333, 0.5, 0.4666], ["C", 0.5, 0.8333, 0.4666], ["C", 0.5, 0.3333, 0.4666], ["C", 0.6667, 0.6667, 0.4666], ["C", 0.8333, 0.0, 0.4666], ["C", 0.6667, 0.1667, 0.4666], ["C", 0.8333, 0.5, 0.4666], ["C", 0.0, 0.8333, 0.4666], ["C", 0.0, 0.3333, 0.4666], ["Si", 0.1667, 0.6667, 0.4261], ["Si", 0.3333, 0.0, 0.4261], ["Si", 0.1667, 0.1667, 0.4261], ["Si", 0.3333, 0.5, 0.4261], ["Si", 0.5, 0.8333, 0.4261], ["Si", 0.5, 0.3333, 0.4261], ["Si", 0.6667, 0.6667, 0.4261], ["Si", 0.8333, 0.0, 0.4261], ["Si", 0.6667, 0.1667, 0.4261], ["Si", 0.8333, 0.5, 0.4261], ["Si", 0.0, 0.8333, 0.4261], ["Si", 0.0, 0.3333, 0.4261], ["C", 1.0, 0.5, 0.4127], ["C", 0.1667, 0.8333, 0.4127], ["C", 0.0, 0.0, 0.4127], ["C", 0.1667, 0.3333, 0.4127], ["C", 0.3333, 0.6667, 0.4127], ["C", 0.3333, 0.1667, 0.4127], ["C", 0.5, 0.5, 0.4127], ["C", 0.6667, 0.8333, 0.4127], ["C", 0.5, 1.0, 0.4127], ["C", 0.6667, 0.3333, 0.4127], ["C", 0.8333, 0.6667, 0.4127], ["C", 0.8333, 0.1667, 0.4127], ["Si", 1.0, 0.5, 0.372], ["Si", 0.1667, 0.8333, 0.372], ["Si", 0.0, 0.0, 0.372], ["Si", 0.1667, 0.3333, 0.372], ["Si", 0.3333, 0.6667, 0.372], ["Si", 0.3333, 0.1667, 0.372], ["Si", 0.5, 0.5, 0.372], ["Si", 0.6667, 0.8333, 0.372], ["Si", 0.5, 1.0, 0.372], ["Si", 0.6667, 0.3333, 0.372], ["Si", 0.8333, 0.6667, 0.372], ["Si", 0.8333, 0.1667, 0.372], ["C", 0.1667, 0.6667, 0.3585], ["C", 0.3333, 0.0, 0.3585], ["C", 0.1667, 0.1667, 0.3585], ["C", 0.3333, 0.5, 0.3585], ["C", 0.5, 0.8333, 0.3585], ["C", 0.5, 0.3333, 0.3585], ["C", 0.6667, 0.6667, 0.3585], ["C", 0.8333, 0.0, 0.3585], ["C", 0.6667, 0.1667, 0.3585], ["C", 0.8333, 0.5, 0.3585], ["C", 0.0, 0.8333, 0.3585], ["C", 0.0, 0.3333, 0.3585], ["H", 0.1667, 0.6667, 0.3355], ["H", 0.3333, 0.0, 0.3355], ["H", 0.1667, 0.1667, 0.3355], ["H", 0.3333, 0.5, 0.3355], ["H", 0.5, 0.8333, 0.3355], ["H", 0.5, 0.3333, 0.3355], ["H", 0.6667, 0.6667, 0.3355], ["H", 0.8333, 0.0, 0.3355], ["H", 0.6667, 0.1667, 0.3355], ["H", 0.8333, 0.5, 0.3355], ["H", 0.0, 0.8333, 0.3355], ["H", 0.0, 0.3333, 0.3355], ["Si", 0.0046, 0.5124, 0.0006], ["Si", 0.1684, 0.8346, 0.9993], ["Si", 0.9931, 0.9963, 0.9973], ["Si", 0.1658, 0.3391, 0.9962], ["Si", 0.3331, 0.6747, 0.0005], ["Si", 0.3366, 0.1651, 0.9963], ["Si", 0.4993, 0.4952, 0.9982], ["Si", 0.6605, 0.8253, 0.001], ["Si", 0.5073, 0.0011, 0.9995], ["Si", 0.6736, 0.3329, 0.9973], ["Si", 0.8321, 0.6645, 0.0088], ["Si", 0.8321, 0.1646, 0.0008], ["C", 0.1685, 0.6718, 0.0148], ["C", 0.3364, 0.0005, 0.0121], ["C", 0.1658, 0.1673, 0.0104], ["C", 0.3344, 0.503, 0.0115], ["C", 0.501, 0.8339, 0.0145], ["C", 0.5023, 0.3315, 0.0116], ["C", 0.6635, 0.6613, 0.0142], ["C", 0.8301, 0.9957, 0.0132], ["C", 0.6686, 0.1676, 0.0138], ["C", 0.8336, 0.4993, 0.0145], ["C", 0.0001, 0.8342, 0.013], ["C", 0.0003, 0.3377, 0.0121], ["Si", 0.1676, 0.6678, 0.0544], ["Si", 0.3345, 0.0004, 0.0531], ["Si", 0.1665, 0.1674, 0.0523], ["Si", 0.3329, 0.4996, 0.0529], ["Si", 0.5001, 0.834, 0.0543], ["Si", 0.4998, 0.332, 0.0528], ["Si", 0.665, 0.6651, 0.0551], ["Si", 0.8327, 0.9995, 0.0537], ["Si", 0.6662, 0.1667, 0.0538], ["Si", 0.8327, 0.4986, 0.055], ["Si", 0.0008, 0.8343, 0.0546], ["Si", 0.0008, 0.3344, 0.0533], ["C", 0.1667, 0.5, 0.0674], ["C", 0.3333, 0.8333, 0.0674], ["C", 0.1667, 1.0, 0.0674], ["C", 0.3333, 0.3333, 0.0674], ["C", 0.5, 0.6667, 0.0674], ["C", 0.5, 0.1667, 0.0674], ["C", 0.6667, 0.5, 0.0674], ["C", 0.8333, 0.8333, 0.0674], ["C", 0.6667, 1.0, 0.0674], ["C", 0.8333, 0.3333, 0.0674], ["C", 0.0, 0.6667, 0.0674], ["C", 0.0, 0.1667, 0.0674], ["Si", 0.1667, 0.5, 0.1081], ["Si", 0.3333, 0.8333, 0.1081], ["Si", 0.1667, 1.0, 0.1081], ["Si", 0.3333, 0.3333, 0.1081], ["Si", 0.5, 0.6667, 0.1081], ["Si", 0.5, 0.1667, 0.1081], ["Si", 0.6667, 0.5, 0.1081], ["Si", 0.8333, 0.8333, 0.1081], ["Si", 0.6667, 1.0, 0.1081], ["Si", 0.8333, 0.3333, 0.1081], ["Si", 0.0, 0.6667, 0.1081], ["Si", 0.0, 0.1667, 0.1081], ["C", 0.1667, 0.6667, 0.1216], ["C", 0.3333, 0.0, 0.1216], ["C", 0.1667, 0.1667, 0.1216], ["C", 0.3333, 0.5, 0.1216], ["C", 0.5, 0.8333, 0.1216], ["C", 0.5, 0.3333, 0.1216], ["C", 0.6667, 0.6667, 0.1216], ["C", 0.8333, 0.0, 0.1216], ["C", 0.6667, 0.1667, 0.1216], ["C", 0.8333, 0.5, 0.1216], ["C", 0.0, 0.8333, 0.1216], ["C", 0.0, 0.3333, 0.1216], ["Si", 0.1667, 0.6667, 0.1621], ["Si", 0.3333, 0.0, 0.1621], ["Si", 0.1667, 0.1667, 0.1621], ["Si", 0.3333, 0.5, 0.1621], ["Si", 0.5, 0.8333, 0.1621], ["Si", 0.5, 0.3333, 0.1621], ["Si", 0.6667, 0.6667, 0.1621], ["Si", 0.8333, 0.0, 0.1621], ["Si", 0.6667, 0.1667, 0.1621], ["Si", 0.8333, 0.5, 0.1621], ["Si", 0.0, 0.8333, 0.1621], ["Si", 0.0, 0.3333, 0.1621], ["C", 1.0, 0.5, 0.1755], ["C", 0.1667, 0.8333, 0.1755], ["C", 0.0, 0.0, 0.1755], ["C", 0.1667, 0.3333, 0.1755], ["C", 0.3333, 0.6667, 0.1755], ["C", 0.3333, 0.1667, 0.1755], ["C", 0.5, 0.5, 0.1755], ["C", 0.6667, 0.8333, 0.1755], ["C", 0.5, 1.0, 0.1755], ["C", 0.6667, 0.3333, 0.1755], ["C", 0.8333, 0.6667, 0.1755], ["C", 0.8333, 0.1667, 0.1755], ["Si", 1.0, 0.5, 0.2162], ["Si", 0.1667, 0.8333, 0.2162], ["Si", 0.0, 0.0, 0.2162], ["Si", 0.1667, 0.3333, 0.2162], ["Si", 0.3333, 0.6667, 0.2162], ["Si", 0.3333, 0.1667, 0.2162], ["Si", 0.5, 0.5, 0.2162], ["Si", 0.6667, 0.8333, 0.2162], ["Si", 0.5, 1.0, 0.2162], ["Si", 0.6667, 0.3333, 0.2162], ["Si", 0.8333, 0.6667, 0.2162], ["Si", 0.8333, 0.1667, 0.2162], ["C", 0.1667, 0.6667, 0.2297], ["C", 0.3333, 0.0, 0.2297], ["C", 0.1667, 0.1667, 0.2297], ["C", 0.3333, 0.5, 0.2297], ["C", 0.5, 0.8333, 0.2297], ["C", 0.5, 0.3333, 0.2297], ["C", 0.6667, 0.6667, 0.2297], ["C", 0.8333, 0.0, 0.2297], ["C", 0.6667, 0.1667, 0.2297], ["C", 0.8333, 0.5, 0.2297], ["C", 0.0, 0.8333, 0.2297], ["C", 0.0, 0.3333, 0.2297], ["H", 0.1667, 0.6667, 0.2527], ["H", 0.3333, 0.0, 0.2527], ["H", 0.1667, 0.1667, 0.2527], ["H", 0.3333, 0.5, 0.2527], ["H", 0.5, 0.8333, 0.2527], ["H", 0.5, 0.3333, 0.2527], ["H", 0.6667, 0.6667, 0.2527], ["H", 0.8333, 0.0, 0.2527], ["H", 0.6667, 0.1667, 0.2527], ["H", 0.8333, 0.5, 0.2527], ["H", 0.0, 0.8333, 0.2527], ["H", 0.0, 0.3333, 0.2527], ["N", 0.4175, 0.6215, 0.8378], ["O", 0.541, 0.5694, 0.6842], ["O", 0.1296, 0.3279, 0.774], ["O", 0.2675, 0.3192, 0.6935], ["N", 0.4713, 0.126, 0.8923], ["La", 0.2924, 0.768, 0.8556], ["N", 0.0096, 0.5204, 0.753], ["Hf", 0.1562, 0.1586, 0.9445], ["O", 0.1576, 0.8365, 0.9644], ["N", 0.4442, 0.5359, 0.7459], ["La", 0.9369, 0.5277, 0.8713], ["N", 0.0868, 0.6219, 0.8282], ["N", 0.8132, 0.1258, 0.6273], ["La", 0.7697, 0.8968, 0.6469], ["O", 0.2219, 0.9537, 0.8252], ["O", 0.6703, 0.9199, 0.6931], ["O", 0.3276, 0.6974, 0.9659], ["O", 0.9451, 0.9587, 0.6846], ["La", 0.9561, 0.0728, 0.871], ["O", 0.6337, 0.5491, 0.7923], ["La", 0.9229, 0.3558, 0.9391], ["O", 0.0043, 0.506, 0.6257], ["La", 0.3061, 0.1338, 0.8622], ["O", 0.167, 0.862, 0.6213], ["O", 0.1663, 0.3209, 0.626], ["N", 0.5882, 0.2293, 0.6904], ["Hf", 0.4116, 0.0878, 0.7151], ["N", 0.4035, 0.2309, 0.746], ["O", 0.7766, 0.3194, 0.8426], ["Hf", 0.295, 0.456, 0.8638], ["O", 0.7228, 0.3147, 0.7841], ["O", 0.1521, 0.1319, 0.902], ["La", 0.7167, 0.9586, 0.9345], ["N", 0.1618, 0.346, 0.9585], ["O", 0.4713, 0.273, 0.8229], ["La", 0.6344, 0.0959, 0.867], ["La", 0.1633, 0.7229, 0.6556], ["La", 0.3702, 0.574, 0.9349], ["O", 0.496, 0.8432, 0.9044], ["N", 0.6609, 0.3157, 0.6288], ["La", 0.998, 0.7649, 0.8095], ["N", 0.7088, 0.3445, 0.9616], ["O", 0.9338, 0.5711, 0.6886], ["N", 0.3363, 0.1609, 0.9591], ["O", 0.7837, 0.5545, 0.9053], ["O", 0.51, 0.5088, 0.6237], ["N", 0.2544, 0.6239, 0.6944], ["La", 0.8679, 0.3067, 0.6567], ["O", 0.912, 0.7673, 0.7594], ["O", 0.3486, 0.1701, 0.624], ["La", 0.5913, 0.8048, 0.8082], ["O", 0.4417, 0.4617, 0.891], ["O", 0.7699, 0.8972, 0.8417], ["La", 0.9568, 0.764, 0.9325], ["N", 0.8052, 0.6009, 0.841], ["La", 0.351, 0.9286, 0.9311], ["La", 0.4685, 0.7706, 0.7199], ["O", 0.6802, 0.8346, 0.7567], ["Hf", 0.4614, 0.4097, 0.7158], ["La", 0.7655, 0.3492, 0.7315], ["Hf", 0.6908, 0.6499, 0.7556], ["La", 0.6792, 0.6702, 0.873], ["Hf", 0.6806, 0.4089, 0.8173], ["O", 0.0101, 0.5458, 0.9663], ["La", 0.4306, 0.0615, 0.7876], ["O", 0.9058, 0.2491, 0.71], ["N", 0.2939, 0.9966, 0.6791], ["La", 0.9964, 0.412, 0.7969], ["O", 0.5272, 0.9983, 0.9647], ["O", 0.5033, 0.4957, 0.9628], ["N", 0.4127, 0.9455, 0.7451], ["O", 0.1251, 0.7795, 0.8966], ["N", 0.9808, 0.9815, 0.9605], ["La", 0.8581, 0.0143, 0.722], ["La", 0.1444, 0.4208, 0.7255], ["La", 0.5513, 0.342, 0.9301], ["O", 0.5033, 0.9486, 0.8252], ["La", 0.7141, 0.5305, 0.6582], ["La", 0.353, 0.3679, 0.7856], ["La", 0.0566, 0.7171, 0.7255], ["O", 0.1887, 0.5251, 0.887], ["O", 0.9955, 0.0047, 0.6223], ["O", 0.6896, 0.5186, 0.7257], ["O", 0.6396, 0.788, 0.9667], ["O", 0.8411, 0.1673, 0.8971], ["O", 0.8371, 0.8655, 0.9015], ["Hf", 0.4863, 0.1351, 0.6487], ["O", 0.3288, 0.6777, 0.6241], ["N", 0.8191, 0.7043, 0.6263], ["La", 0.1566, 0.1048, 0.6588], ["O", 0.8341, 0.1563, 0.9657], ["La", 0.3406, 0.5098, 0.6549], ["O", 0.1774, 0.2648, 0.8442], ["O", 0.4915, 0.989, 0.6239]]}, "definitions": "The barrier for holes is the channel's valence edge less the insulator's, and that for electrons is the insulator's conduction edge less the channel's. By our own rule, the glass's valence edge passes over one filled level for every 20 anions, which in oxides usually puts it 0.2 to 0.7 eV under the highest, and with nitrogen can put it further. Its conduction edge passes over up to as many empty levels that are spread over fewer than ten atoms.", "run_times": ["r²SCAN and HSE06 on the channel's crystal (8 atoms): 8 s on 16 vCPUs (Intel Xeon).", "melt, quench and vibrations of the glass with PET-MAD, 6 runs (96 atoms): 1,266 to 2,135 s each on 4 vCPUs (AMD EPYC).", "r²SCAN relaxation of the glass in the DFT code, 6 runs (96 atoms): 408 to 1,377 s each on 16 vCPUs (Intel Xeon).", "levels of the glass in the DFT code, once with HSE06 and twice with dielectric-dependent PBE0, 6 runs (96 atoms): 496 to 1,705 s each on 16 vCPUs (Intel Xeon).", "melt and quench of the insulator on the channel with PET-MAD, 10 runs (262 atoms): 794 to 2,759 s each on 16 vCPUs (AMD EPYC, Intel Xeon).", "r²SCAN relaxation of the stack in the DFT code, 10 runs (358 atoms): 247 to 1,007 s each on 16 vCPUs (Intel Xeon)."]}